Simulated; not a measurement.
{"stack_from_the_bottom_up": "MoSi2(110) | RhAl(110)", "subject": "The electrical resistance and the adhesion of a clean, sharp join of two conductors, as at the floor of a via in a chip's wiring.", "series": ["Sharp joins with MoSi2(110) (what changes is the other conductor, and with it the match of the lattices)", "Sharp joins with RhAl(110) (what changes is the other conductor, and with it the match of the lattices)"], "method": {"structure": "Plane-wave PAW r²SCAN in our DFT code, at 0 K, with a smooth cutoff centred on 450 eV and no spin–orbit coupling. The slab has 230 atoms and 140 Å², with vacuum beyond it and a dipole correction. Its crystals share one plane lattice, at which each bulk was relaxed along the normal. Each lead's outer planes keep that bulk's spacing, and the upper ones move as one block. The rest was relaxed with 6 k-points in the plane and 0.2 eV of Gaussian smearing, without spin.", "search": "The learned potentials PET-MAD-XS and PET-MAD proposed forms, in 360 relaxations and short anneals. Those varied each crystal's translation and twin, and the number of each lead's atoms at its face (by whole formula units), which come from or go to its bulk. 2 of 2 independent searches ended within 0.01 J/m² of PET-MAD's lowest. r²SCAN relaxed 7 forms, and the lowest that kept both leads' crystals whole is given. The faces, their terminations and orientation, and the repeat were chosen, and not searched. The interfaces were kept sharp, so mixing and reaction weren't tried.", "resistance": "Landauer transmission at zero bias between two semi-infinite perfect crystals, from plane-wave PAW DFT in our DFT code, in r²SCAN, PBEsol and LAK (the meta-GGA of Lebeda, Aschebrock and Kümmel), all on one structure. The junction's potential comes from a slab of 460 atoms, with about 15 Å or more of each crystal, k-points that span 38 Å or more, a Gaussian smearing of 0.1 eV and no search for lower electronic states. Each crystal's potential comes from a bulk run of its own. The plane waves fade out smoothly around 450 eV in r²SCAN, 360 eV in PBEsol and 570 eV in LAK. The conductance per area, G, is averaged over the electrons' energies at 300 K, with the atoms at rest, and is summed over 733 inequivalent k-points in r²SCAN, which the program refined. With G₁ and G₂ the perfect crystals' ballistic conductances, the specific resistance is 1/G − (1/G₁ + 1/G₂)/2, a formula that takes the arriving electrons' directions to be randomised. 1 fΩ m² is 10⁻¹⁵ Ω m².", "adhesion": "The work of adhesion parts two materials. A bare lead is left with a perfect, pure face, for which any atoms come from or go to its bulk. Each half keeps the stack's plane lattice, and was shaken and relaxed by r²SCAN, with no search for reconstructions. The energies are single points with 14 k-points and 0.15 eV of smearing, extrapolated to none, each with a search for lower electronic states, which tries other magnetic orders in r²SCAN only. PBEsol and RPBE use r²SCAN's structures, scaled evenly to their own mean volume of the two leads."}, "checks_and_errors": {"resistance": "This method missed its lab check. On sharp joins of 27 pairs of elemental metals, the main method differed from the resistances measured in cold, mostly sputtered multilayers by a factor of 1.8 on average, with 16 too high, and several off by over threefold. A magnet counted by a quarter of the sum of its two spins' resistances. Without the 4 pairs that mix most in those samples the mean factor was 1.6. Where two pairs' measurements differ by over 75%, it ordered them rightly 83% of the time. Through a layer of h-BN it was many orders of magnitude under the one measurement, whose transferred sheet may not have been in clean contact. We found no usable measurement for a conducting liner, a residue or a compound's join. As a second code, SIESTA with TBtrans repeated 88 of our smaller junctions in PBEsol, on the same structures and by the same formula. Of those, 53 had a liner or residue, and 81 were drawn at random. It gave no result on 2 more. It hadn't finished 2 more. Our DFT code's whole resistance differed from SIESTA's by a median 1.9%, and by at most 17%.", "adhesion": "Works of adhesion missed our lab check, on 12 similar pairs, nearly all with Cu. Clean cells at 0 K differed from the measurements, most of which were made hot, by 99% of their size on average (10 too high).", "our_tests_of_these_stacks": "In 12 stacks, longer leads with refined k-points moved the resistance by under 4%, but by 9% through graphene. In eight, denser k-points moved the work by under 1%. Relaxing 4 Å more of each lead moved the work by up to 3%, and the resistance by up to 4% in six joins and by 5, 9 and 21% through three crystalline films. In 12 joins drawn at random, a search of twice the effort from another seed found a form over 0.01 J/m² lower once, by 0.02 J/m². Another orientation can change both values far more. ", "limits": "A real join is often rough, mixed or contaminated. A small repeat has no widely spaced misfit dislocations, and fixes the crystals' orientation and strain."}, "layers_in_r²SCAN": {"lower MoSi2": {"crystal": "C11b", "surface_cells": 8, "principal_strains_in_the_plane_percent": [0.9, -2.1], "strain_along_the_normal_percent": 0.3}, "upper RhAl": {"crystal": "CsCl type", "surface_cells": 11, "principal_strains_in_the_plane_percent": [2.2, -0.9], "strain_along_the_normal_percent": -0.4, "least_angle_between_its_closest_rows_and_those_of_the_crystal_below_deg": 13}, "atoms_added_to_the_lower_and_the_upper_lead's_perfect_face": [0, 0]}, "resistance": {"by_method": {"r²SCAN": {"specific_resistance_fOhm_m2": 15.9, "conductance_per_fOhm_m2": 0.04626, "perfect_crystal's_ballistic_conductance_per_fOhm_m2": {"lower MoSi2": 0.11, "upper RhAl": 0.419}, "percent_of_channels_reflected": {"lower MoSi2": 58.0, "upper RhAl": 89.0}, "percent_that_must_reflect_for_want_of_a_channel_at_the_same_wavevector_of_this_cell": {"lower MoSi2": 0.0, "upper RhAl": 74.0}, "program's_estimate_of_the_k_sum's_error_in_the_conductance_percent": 0.8}, "PBEsol": {"specific_resistance_fOhm_m2": 15.2, "conductance_per_fOhm_m2": 0.0483, "perfect_crystal's_ballistic_conductance_per_fOhm_m2": {"lower MoSi2": 0.116, "upper RhAl": 0.428}, "percent_of_channels_reflected": {"lower MoSi2": 58.2, "upper RhAl": 88.7}, "percent_that_must_reflect_for_want_of_a_channel_at_the_same_wavevector_of_this_cell": {"lower MoSi2": 0.0, "upper RhAl": 73.0}, "change_in_the_resistance_on_every_other_k_point_percent": -5.7}, "LAK": {"specific_resistance_fOhm_m2": 16.9, "conductance_per_fOhm_m2": 0.04341, "perfect_crystal's_ballistic_conductance_per_fOhm_m2": {"lower MoSi2": 0.102, "upper RhAl": 0.407}, "percent_of_channels_reflected": {"lower MoSi2": 57.4, "upper RhAl": 89.3}, "percent_that_must_reflect_for_want_of_a_channel_at_the_same_wavevector_of_this_cell": {"lower MoSi2": 0.0, "upper RhAl": 75.0}, "change_in_the_resistance_on_every_other_k_point_percent": -8.1}}, "range_across_methods_as_percent_of_their_mean": 10.6, "what_it_adds_to_a_via_of_10_by_10_nm_in_r²SCAN_ohm": 159, "specific_resistance_if_the_join_scattered_every_electron_at_random_from_r²SCAN's_leads_fOhm_m2": 5.74}, "adhesion": {"lower MoSi2 | upper RhAl": {"work_of_adhesion_J_m2": {"r²SCAN": 2.79, "PBEsol": 3.06, "RPBE": 2.33}, "work_functions_of_the_parted_faces_in_r²SCAN_eV": {"lower half": 4.11, "upper half": 4.91}}}, "with_copper_for_comparison": {"Cu(111) | MoSi2(110)": {"specific_resistance_fOhm_m2": {"r²SCAN": 14.8, "PBEsol": 13.5, "LAK": 16.3}, "work_of_adhesion_J_m2": {"r²SCAN": 2.84, "PBEsol": 3.14, "RPBE": 2.22}}}, "bonds_and_charges_in_r²SCAN": {"lower MoSi2 | upper RhAl": {"spacing_of_the_two_first_layers_A": 2.32, "their_ranges_of_heights_A": [0.29, 0.5], "pairs_of_the_two_materials": {"Si-Al": {"shortest_A": 2.55, "within_2.78_A": {"per_nm2": 7.2, "mean_A": 2.61}}, "Si-Rh": {"shortest_A": 2.4, "within_3.04_A": {"per_nm2": 12.9, "mean_A": 2.62}}, "Mo-Al": {"shortest_A": 2.54, "within_3.19_A": {"per_nm2": 7.9, "mean_A": 2.86}}, "Mo-Rh": {"shortest_A": 2.51, "within_3.44_A": {"per_nm2": 10.7, "mean_A": 3.01}}}, "atoms_at_the_interface": {"lower MoSi2": {"Si": {"atoms": 16, "mean_bader_charge_e": -0.1}, "Mo": {"atoms": 8, "mean_bader_charge_e": 0.01}}, "upper RhAl": {"Rh": {"atoms": 11, "mean_bader_charge_e": -1.84}, "Al": {"atoms": 11, "mean_bader_charge_e": 1.98}}}}, "the leads' deeper relaxed planes": {"lower MoSi2": {"Si": {"atoms": 32, "mean_bader_charge_e": -0.06}, "Mo": {"atoms": 16, "mean_bader_charge_e": 0.15}}, "upper RhAl": {"Rh": {"atoms": 22, "mean_bader_charge_e": -2.13}, "Al": {"atoms": 22, "mean_bader_charge_e": 2.12}}}, "net_bader_charge_e_per_nm2": {"lower MoSi2": -0.8, "upper RhAl": 0.8}}, "notes": ["In r²SCAN, PBEsol and LAK: a crystal has few channels. "], "structure": {"about": "The relaxed slab. Its first 48 atoms and its next 44 are perfect crystal, which the lower and the upper lead continue.", "cell_A": [[8.9852, 0.0, 0.0], [-0.5177, 15.5591, 0.0], [0.0, 0.0, 33.0]], "atoms_A": [["Si", 6.449, 9.081, 8.771], ["Si", 4.074, 12.97, 8.771], ["Si", 2.216, 1.301, 8.771], ["Si", -0.16, 5.191, 8.771], ["Si", 1.957, 9.081, 8.771], ["Si", -0.419, 12.97, 8.771], ["Si", 6.708, 1.301, 8.771], ["Si", 4.333, 5.191, 8.771], ["Si", 4.135, 10.368, 8.771], ["Si", 1.759, 14.258, 8.771], ["Si", 8.886, 2.589, 8.771], ["Si", 6.511, 6.479, 8.771], ["Si", 8.628, 10.368, 8.771], ["Si", 6.252, 14.258, 8.771], ["Si", 4.394, 2.589, 8.771], ["Si", 2.018, 6.479, 8.771], ["Mo", 4.234, 7.78, 8.771], ["Mo", 1.858, 11.669, 8.771], ["Mo", 0.0, 0.0, 8.771], ["Mo", 6.609, 3.89, 8.771], ["Mo", -0.259, 7.78, 8.771], ["Mo", 6.351, 11.669, 8.771], ["Mo", 4.493, 0.0, 8.771], ["Mo", 2.117, 3.89, 8.771], ["Si", 5.262, 11.025, 6.5], ["Si", 2.886, 14.915, 6.5], ["Si", 1.028, 3.246, 6.5], ["Si", 7.637, 7.136, 6.5], ["Si", 0.769, 11.025, 6.5], ["Si", 7.378, 14.915, 6.5], ["Si", 5.52, 3.246, 6.5], ["Si", 3.145, 7.136, 6.5], ["Si", 2.947, 12.313, 6.5], ["Si", 1.089, 0.644, 6.5], ["Si", 7.698, 4.534, 6.5], ["Si", 5.323, 8.423, 6.5], ["Si", 7.44, 12.313, 6.5], ["Si", 5.582, 0.644, 6.5], ["Si", 3.206, 4.534, 6.5], ["Si", 0.83, 8.423, 6.5], ["Mo", 3.046, 9.724, 6.5], ["Mo", 0.67, 13.614, 6.5], ["Mo", 7.797, 1.945, 6.5], ["Mo", 5.422, 5.835, 6.5], ["Mo", 7.538, 9.724, 6.5], ["Mo", 5.163, 13.614, 6.5], ["Mo", 3.305, 1.945, 6.5], ["Mo", 0.929, 5.835, 6.5], ["Rh", 6.528, 9.372, 24.195], ["Rh", 1.58, 10.786, 24.195], ["Rh", 5.617, 12.201, 24.195], ["Rh", 0.669, 13.615, 24.195], ["Rh", 4.706, 15.03, 24.195], ["Rh", 0.276, 0.885, 24.195], ["Rh", 4.313, 2.299, 24.195], ["Rh", 8.35, 3.714, 24.195], ["Rh", 3.402, 5.128, 24.195], ["Rh", 7.439, 6.543, 24.195], ["Rh", 2.491, 7.957, 24.195], ["Al", 0.017, 8.664, 24.195], ["Al", 4.054, 10.079, 24.195], ["Al", 8.091, 11.493, 24.195], ["Al", 3.143, 12.908, 24.195], ["Al", 7.181, 14.322, 24.195], ["Al", 2.75, 0.178, 24.195], ["Al", 6.787, 1.592, 24.195], ["Al", 1.839, 3.007, 24.195], ["Al", 5.876, 4.421, 24.195], ["Al", 0.928, 5.836, 24.195], ["Al", 4.965, 7.25, 24.195], ["Rh", 8.547, 10.079, 26.292], ["Rh", 3.599, 11.493, 26.292], ["Rh", 7.636, 12.908, 26.292], ["Rh", 2.688, 14.322, 26.292], ["Rh", 7.243, 0.178, 26.292], ["Rh", 2.295, 1.592, 26.292], ["Rh", 6.332, 3.007, 26.292], ["Rh", 1.384, 4.421, 26.292], ["Rh", 5.421, 5.836, 26.292], ["Rh", 0.473, 7.25, 26.292], ["Rh", 4.51, 8.664, 26.292], ["Al", 2.036, 9.372, 26.292], ["Al", 6.073, 10.786, 26.292], ["Al", 1.125, 12.201, 26.292], ["Al", 5.162, 13.615, 26.292], ["Al", 0.214, 15.03, 26.292], ["Al", 4.769, 0.885, 26.292], ["Al", 8.806, 2.299, 26.292], ["Al", 3.858, 3.714, 26.292], ["Al", 7.895, 5.128, 26.292], ["Al", 2.947, 6.543, 26.292], ["Al", 6.984, 7.957, 26.292], ["Si", 1.002, 3.25, 15.664], ["Si", 7.703, 7.102, 15.583], ["Si", 5.221, 10.981, 15.538], ["Si", 2.858, 14.985, 15.567], ["Si", 5.511, 3.192, 15.582], ["Si", 3.125, 7.231, 15.502], ["Si", 0.735, 10.927, 15.725], ["Si", 7.445, 14.888, 15.612], ["Si", 7.722, 4.439, 15.5], ["Si", 5.334, 8.478, 15.584], ["Si", 2.883, 12.342, 15.612], ["Si", 1.125, 0.743, 15.725], ["Si", 3.144, 4.567, 15.582], ["Si", 0.859, 8.42, 15.663], ["Si", 7.47, 12.244, 15.567], ["Si", 5.624, 0.689, 15.539], ["Mo", 7.79, 1.936, 15.439], ["Mo", 5.424, 5.834, 15.612], ["Mo", 3.055, 9.735, 15.44], ["Mo", 0.671, 13.615, 15.612], ["Mo", 3.329, 1.946, 15.485], ["Mo", 0.931, 5.835, 15.509], ["Mo", 7.517, 9.724, 15.485], ["Mo", 5.164, 13.614, 15.608], ["Si", -0.149, 5.19, 13.304], ["Si", 6.441, 9.078, 13.296], ["Si", 4.066, 12.972, 13.351], ["Si", 2.213, 1.301, 13.329], ["Si", 4.338, 5.194, 13.334], ["Si", 1.933, 9.092, 13.306], ["Si", -0.41, 12.966, 13.334], ["Si", 6.718, 1.292, 13.284], ["Si", 6.508, 6.476, 13.335], ["Si", 4.127, 10.377, 13.284], ["Si", 1.753, 14.263, 13.334], ["Si", -0.073, 2.577, 13.306], ["Si", 2.01, 6.48, 13.304], ["Si", -0.353, 10.368, 13.329], ["Si", 6.262, 14.257, 13.351], ["Si", 4.404, 2.591, 13.296], ["Mo", 6.607, 3.895, 13.282], ["Mo", 4.239, 7.775, 13.282], ["Mo", 1.849, 11.689, 13.298], ["Mo", -0.507, 15.539, 13.298], ["Mo", 2.131, 3.889, 13.296], ["Mo", 8.715, 7.781, 13.296], ["Mo", 6.341, 11.681, 13.305], ["Mo", 4.504, -0.011, 13.305], ["Si", 7.632, 7.136, 11.055], ["Si", 5.259, 11.03, 11.042], ["Si", 2.886, 14.91, 11.052], ["Si", 1.03, 3.243, 11.041], ["Si", 3.142, 7.132, 11.044], ["Si", 0.764, 11.028, 11.05], ["Si", 7.379, 14.912, 11.061], ["Si", 5.518, 3.245, 11.035], ["Si", 5.326, 8.424, 11.035], ["Si", 2.947, 12.317, 11.061], ["Si", 1.095, 0.641, 11.05], ["Si", 7.702, 4.537, 11.044], ["Si", 0.829, 8.426, 11.041], ["Si", 7.441, 12.318, 11.052], ["Si", 5.585, 0.639, 11.042], ["Si", 3.213, 4.533, 11.055], ["Mo", 5.422, 5.835, 11.021], ["Mo", 3.046, 9.723, 11.025], ["Mo", 0.671, 13.614, 11.032], ["Mo", 7.799, 1.947, 11.025], ["Mo", 0.93, 5.835, 11.025], ["Mo", 7.539, 9.728, 11.027], ["Mo", 5.163, 13.614, 11.031], ["Mo", 3.305, 1.941, 11.027], ["Rh", 0.33, 7.401, 17.866], ["Rh", 4.343, 8.439, 17.768], ["Rh", 8.628, 10.21, 18.043], ["Rh", 3.876, 11.471, 17.649], ["Rh", 7.623, 13.01, 17.859], ["Rh", 2.703, 14.22, 17.86], ["Rh", 6.968, 0.201, 17.65], ["Rh", 2.215, 1.461, 18.043], ["Rh", 6.501, 3.234, 17.766], ["Rh", 1.525, 4.271, 17.868], ["Rh", 5.42, 5.836, 18.124], ["Al", 2.832, 6.416, 17.928], ["Al", 6.884, 8.028, 17.886], ["Al", 2.042, 9.439, 17.9], ["Al", 6.231, 10.742, 17.866], ["Al", 1.147, 12.22, 17.941], ["Al", 5.163, 13.615, 18.145], ["Al", 0.193, 15.01, 17.941], ["Al", 4.612, 0.929, 17.866], ["Al", 8.801, 2.233, 17.9], ["Al", 3.957, 3.643, 17.885], ["Al", 8.009, 5.256, 17.929], ["Rh", 2.448, 7.956, 20.007], ["Rh", 6.493, 9.366, 20.015], ["Rh", 1.617, 10.812, 20.039], ["Rh", 5.643, 12.168, 20.015], ["Rh", 0.67, 13.615, 20.027], ["Rh", 4.682, 15.063, 20.015], ["Rh", 0.239, 0.859, 20.038], ["Rh", 4.349, 2.305, 20.015], ["Rh", 8.394, 3.716, 20.008], ["Rh", 3.386, 5.104, 20.055], ["Rh", 7.455, 6.567, 20.054], ["Al", 4.926, 7.281, 20.034], ["Al", 0.0, 8.686, 20.017], ["Al", 4.047, 10.047, 19.898], ["Al", 8.1, 11.534, 20.018], ["Al", 3.163, 12.851, 19.979], ["Al", 7.161, 14.379, 19.979], ["Al", 2.743, 0.138, 20.018], ["Al", 6.794, 1.625, 19.898], ["Al", 1.856, 2.985, 20.017], ["Al", 5.915, 4.39, 20.033], ["Al", 0.928, 5.836, 19.954], ["Rh", 4.493, 8.667, 22.103], ["Rh", 8.536, 10.085, 22.106], ["Rh", 3.614, 11.486, 22.088], ["Rh", 7.632, 12.915, 22.096], ["Rh", 2.692, 14.315, 22.096], ["Rh", 7.228, 0.185, 22.088], ["Rh", 2.306, 1.586, 22.106], ["Rh", 6.349, 3.004, 22.103], ["Rh", 1.382, 4.418, 22.111], ["Rh", 5.421, 5.836, 22.103], ["Rh", 0.475, 7.253, 22.111], ["Al", 6.977, 7.961, 22.12], ["Al", 2.032, 9.369, 22.109], ["Al", 6.069, 10.776, 22.124], ["Al", 1.132, 12.201, 22.125], ["Al", 5.162, 13.615, 22.105], ["Al", 0.207, 15.03, 22.125], ["Al", 4.773, 0.895, 22.124], ["Al", 8.81, 2.302, 22.109], ["Al", 3.864, 3.71, 22.12], ["Al", 7.904, 5.128, 22.107], ["Al", 2.938, 6.543, 22.107]]}, "run_times": ["r²SCAN relaxation of a bulk crystal, in our DFT code, 2 runs (2 to 3 atoms): 11 s each on 16 vCPUs (AMD EPYC, Intel Xeon).", "r²SCAN relaxation of the bulk crystals on their common plane lattice, in our DFT code (2 atoms): 63 s on 16 vCPUs (AMD EPYC).", "search for the stack's forms with the learned potentials PET-MAD-XS and PET-MAD, 2 runs (230 atoms): 919 to 932 s each on 16 vCPUs (Intel Xeon).", "r²SCAN relaxation of the stack, in our DFT code, 7 runs (227 to 230 atoms): 291 to 1,433 s each on 32 vCPUs (AMD EPYC, Intel Xeon).", "r²SCAN single point of a strained bulk crystal, in our DFT code, 2 runs (2 to 3 atoms): 86 to 473 s each on 16 vCPUs (AMD EPYC, Intel Xeon).", "r²SCAN single point, in our DFT code, 3 runs (110 to 230 atoms): 44 to 77 s each on one H100.", "r²SCAN relaxation of one of the parted halves, in our DFT code, 2 runs (110 to 120 atoms): 14 to 26 s each on one H100.", "PBEsol relaxation of a bulk crystal, in our DFT code, 2 runs (2 to 3 atoms): 8 to 13 s each on 16 vCPUs (AMD EPYC).", "PBEsol single point, in our DFT code, 3 runs (110 to 230 atoms): 19 to 36 s each on one H100.", "RPBE relaxation of a bulk crystal, in our DFT code, 2 runs (2 to 3 atoms): 9 to 14 s each on 16 vCPUs (AMD EPYC).", "RPBE single point, in our DFT code, 3 runs (110 to 230 atoms): 24 to 37 s each on one H100.", "r²SCAN transmission in our DFT code, 2 runs (460 atoms): 233 to 1,892 s each on one H100.", "PBEsol transmission in our DFT code (460 atoms): 184 s on one H100.", "LAK transmission in our DFT code (460 atoms): 563 s on one H100.", "transmission in our DFT code, with no result as it passed its time limit: 7,204 s on one H100.", "LAK transmission in our DFT code, in which at least one calculation stopped for want of memory: 221 s on 32 vCPUs (Intel Xeon)."]}